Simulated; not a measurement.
{"formula": "Mg2Sn", "space_group": "Fm-3m", "property": "lattice thermal conductivity", "of": {"temperature_K": 300}, "method": {"name": "the phonons' Boltzmann equation with three-phonon, four-phonon and isotope scattering, and wave-like tunnelling between branches, on forces from r²SCAN", "program": "The DFT code, phono3py 4.13 and FourPhonon 1.3, with our own scripts for the force constants", "known_error": "In our test of r²SCAN near 300 K on 44 crystals that are bonded in three dimensions, it lay typically 13% above single crystals' measured values and 50% above polycrystals', and one in ten was off by a factor of 2."}, "notes": ["The conductivity is a mean over directions, for the perfect lattice as it is at 0 K, whether or not that survives to this temperature.", "The force constants were fitted to the forces in 70 randomly displaced supercells, without the long-range forces of Born charges, for which the crystal's gap in r²SCAN is too narrow.", "The strongest bonds set the cubic forces' share, which says little of a loosely held atom.", "The carriers' medians are weighted by the heat that each mode carries, and that of the free path needn't be the product of the other two. These medians follow whichever modes still carry the heat, so more scattering can raise them.", "Branches are counted from the lowest at each wavevector.", "The phonons' mesh has 4,913 wavevectors, and a listed mode's share of the heat is that of all its equivalent wavevectors together. The modes nearest Γ also stand for the longer waves that the mesh misses, so their shares, and those of the lowest frequencies, depend on the mesh.", "Tunnelling between branches is in the conductivity, and is left out of the shares of the heat and of the medians.", "The grains' walls are taken to scatter every phonon.", "Wavevectors q are in the reciprocal axes of the conventional cell.", "The values leave out spin–orbit coupling.", "The remaining notes are on the crystal's structure and ground state.", "With spin–orbit coupling a gap in r²SCAN is usually too narrow, so it needn't be nearer the real one than the gap without."], "caution": "The crystal's structure or ground state is in some doubt; see the notes after the results.", "structure": {"cell": {"a": 6.76}, "sites": [["Mg", "8c", 0.25, 0.25, 0.25], ["Sn", "4a", 0, 0, 0]], "relaxed_in": "r²SCAN", "starting_structure": "a measured one from the Crystallography Open Database"}, "values": {"conductivity_W_per_m_K": 8.1, "isotopically_pure_conductivity_W_per_m_K": 8.6, "conductivity_in_100_nm_grains_W_per_m_K": 5.2, "frequency_below_which_heat_is_carried_in_100_nm_grains_cm-1": {"50%": 76, "90%": 201}, "percent_of_heat_by_the_lowest_three_branches_in_100_nm_grains": 78, "lattice_thermal_diffusivity_mm2_per_s": 5.4, "isochoric_heat_capacity_MJ_per_m3_K": 1.52, "heat_carriers": {"median_free_path_nm": 32, "median_speed_km_per_s": 2.4, "median_lifetime_ps": 14, "percent_of_heat_capacity_that_carries_half_the_heat": 2.2}, "frequency_below_which_heat_is_carried_cm-1": {"50%": 63, "90%": 185}, "percent_of_heat_by_frequency_cm-1": {"0 to 25": 11, "25 to 50": 27, "50 to 75": 25, "75 to 100": 19, "100 to 125": 3, "125 to 150": 0, "150 to 175": 2, "175 to 200": 6, "200 to 225": 5, "over 225": 2}, "percent_of_heat_by_branch": {"1": 25, "2": 31, "3": 30, "4": 2, "5": 2, "6": 4, "7 to 9": 6}, "modes_that_carry_the_most_heat": [{"branch": 3, "at": "q = (1/17, 1/17, 1/17)", "equivalent_wavevectors": 8, "frequency_cm-1": 26, "speed_km_per_s": 5.1, "lifetime_ps": 93, "percent_of_heat": 4.9}, {"branch": 3, "at": "q = (2/17, 0, 0)", "equivalent_wavevectors": 6, "frequency_cm-1": 28, "speed_km_per_s": 4.8, "lifetime_ps": 120, "percent_of_heat": 3.6}, {"branch": 2, "at": "q = (1/17, 1/17, 1/17)", "equivalent_wavevectors": 8, "frequency_cm-1": 15, "speed_km_per_s": 2.9, "lifetime_ps": 200, "percent_of_heat": 3.2}, {"branch": 1, "at": "q = (1/17, 1/17, 1/17)", "equivalent_wavevectors": 8, "frequency_cm-1": 15, "speed_km_per_s": 2.9, "lifetime_ps": 200, "percent_of_heat": 3.2}, {"branch": 3, "at": "q = (3/17, 1/17, 1/17)", "equivalent_wavevectors": 24, "frequency_cm-1": 47, "speed_km_per_s": 4.6, "lifetime_ps": 29, "percent_of_heat": 2.6}, {"branch": 2, "at": "q = (3/17, 1/17, 1/17)", "equivalent_wavevectors": 24, "frequency_cm-1": 29, "speed_km_per_s": 2.9, "lifetime_ps": 52, "percent_of_heat": 1.9}, {"branch": 3, "at": "q = (2/17, 2/17, 0)", "equivalent_wavevectors": 12, "frequency_cm-1": 41, "speed_km_per_s": 4.6, "lifetime_ps": 35, "percent_of_heat": 1.7}, {"branch": 1, "at": "q = (2/17, 2/17, 0)", "equivalent_wavevectors": 12, "frequency_cm-1": 23, "speed_km_per_s": 2.7, "lifetime_ps": 98, "percent_of_heat": 1.7}], "heat_capacity_weighted_anharmonic_linewidth_percent_of_frequency": 1.2, "cubic_forces_at_classical_thermal_displacements_percent_of_harmonic": 23, "four_phonon_percent_of_heat_carrying_phonons_scattering": 7, "tunnelling_percent_of_conductivity": 2}, "measured": ["Measured: thermal conductivity 9.2 W/(m K) (antifluorite, 300 K).", "Measured: thermal conductivity 5.9 W/(m K) (300 K)."], "ground_state": {"method": "r²SCAN", "program": "dft", "energy_above_hull_meV_per_atom": 0, "magnetic_order": "none"}, "notes_on_the_results": {"notes": ["The conductivity would be 8% higher without four-phonon scattering, and 1% lower in the relaxation-time approximation.", "Our own correction for the longest sound waves, which phono3py's mesh samples poorly, gives 9% of the conductivity.", "Tunnelling isn't calculated again for the mean values without four-phonon scattering, with one isotope of each element and in grains, but is held at 0.18 W/(m K).", "By the fitted force constants, the lowest optical mode at Γ is 194 cm⁻¹, with 71% of its kinetic energy on Mg and 29% on Sn; and the lowest mode of the waves that double the cell, at L, is 56 cm⁻¹, moving the atoms mostly across the wavevector, with 79% of its kinetic energy on Sn and 21% on Mg.", "A separate calculation of its harmonic spectrum, by frozen waves, found no imaginary mode at its own wavevectors.", "The remaining notes are on the crystal's structure and ground state.", "In r²SCAN, a gap as narrow as this crystal's is often half the real one, or less."]}, "run_times": {"this_property": ["Drawing of randomly displaced supercells: 1 s on 4 vCPUs (AMD EPYC).", "r²SCAN single point, 68 runs: from 8 s (24 atoms, 3×3×3 k-mesh) to 54 s (30 atoms, 80 k-points) on 16 vCPUs (AMD EPYC), summing to 18 min.", "r²SCAN single point, 6 runs: from 13 s (18 atoms, 30 k-points) to 22 s (21 atoms, 25 k-points) on 4 vCPUs (AMD EPYC), summing to 95 s.", "phono3py and FourPhonon, phonon Boltzmann transport with three-phonon scattering and randomly sampled four-phonon processes, after a fit of force constants to given forces (3 atoms, 4,913 three-phonon q-points): 1.9 min on 16 vCPUs (AMD EPYC).", "Together these used 5.4 vCPU-hours."]}}